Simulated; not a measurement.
{"formula": "Mn23C6", "space_group": "Fm-3m", "property": "dilute substitutional solute", "of": {"solute": "O", "on_the_site_of": "C"}, "method": {"name": "r²SCAN supercell, relaxed in a fixed cell and corrected for its strain", "program": "dft", "known_error": "In pure non-magnetic metals, plain r²SCAN missed 22 measured heats of solution by 0.13 eV on average and up to 0.5, 32 changes of volume by 0.6 Å³ and up to 3.8, with transition metals' the worst, and 18 bindings with a vacancy by 0.07 eV and up to 0.2, and all three heats at saturation were 0.3 to 0.7 eV too high; no compound was checked; no magnet was checked in this functional."}, "notes": ["The remaining notes are on the crystal's structure and ground state.", "A non-collinear magnetic order, of which none was calculated, may be lower.", "r²SCAN can give a metal moments that are too large, or that the real one lacks, and can choose the wrong order.", "r²SCAN's large moments on Mn made several metals' volumes over 5% too large in our tests."], "caution": "The crystal's structure or ground state is in some doubt; see the notes after the results.", "structure": {"cell": {"a": 10.651}, "sites": [["Mn", "4a", 0, 0, 0], ["Mn", "8c", 0.25, 0.25, 0.25], ["Mn", "32f", 0.384, 0.384, 0.384], ["Mn", "48h", 0, 0.1687, 0.1687], ["C", "24e", 0.2832, 0, 0]], "relaxed_in": "r²SCAN", "starting_structure": "a measured one from the Crystallography Open Database"}, "values": {"replaces": "C", "heat_of_solution_from_its_element_eV": -1.14, "chemical_potential_of_the_replaced_atom_for_that_heat_from_its_element_eV": -0.08, "heat_of_solution_at_saturation_eV": 2.6, "change_of_volume_Å3_per_solute_atom": 10.4, "solute_moment_μB": 0.2}, "ground_state": {"method": "r²SCAN", "program": "dft", "energy_above_hull_meV_per_atom": 94, "magnetic_order": "ferrimagnetic", "kind_of_order_is_decided_in_this_method": false}, "notes_on_the_results": {"notes": ["One atom of O took the place of one of C in a ferrimagnetic supercell of 116 atoms that repeats every 10.6 Å, and the atoms were relaxed in the fixed cell. Each of two unlike sites was calculated.", "Its heat of solution on C is −1.14 eV, counted from O₂ molecules, so dissolving it gives off heat. By these energies the host lies above a mixture of other phases, and so can't grow in equilibrium. The conditions that those would set stand in for its growth, with a chemical potential, counted from the element at 0 K, of −0.08 eV for C. The heat would be −1.13 eV on C. At saturation the heat on C is 2.60 eV, with chemical potentials, counted from the elements at 0 K, of −3.73 eV for O and −0.08 eV for C, in equilibrium with solid Mn₄C from our own calculations, solid Mn₂C (structure by analogy) and solid MnO from the Materials Project. That heat depends on how stable solid Mn₄C and solid Mn₂C really are, for which only a predicted structure was used. The higher the heat at saturation, the less dissolves there. The other elements' sites weren't calculated, and may be cheaper. The host lies 94 meV per atom above its competing phases of other formulas, and is taken as level with them for the chemical potentials, which is a convention: setting them by the host and some of those phases could move a heat by many times that much.", "With the O on C, relaxing moves the nearest atoms: 8 Mn by between 0.01 Å inwards and 0.16 Å outwards. The O ends 0.54 Å off the site, and as nearest neighbours has 4 Mn at 1.93 to 1.97 Å. By the cell's stress and the host's bulk modulus, each atom of O would swell the crystal by 10.4 Å³, or 100% of a mean atom's volume. For the fixed cell's strain, 0.03 eV has been taken off its energy there. For a large misfit, larger cells changed the heats by up to 0.2 eV in our three tests, and may change them by more. The O has a moment of 0.16 μB, along the host's. It changes the crystal's net moment by +3.89 μB.", "On C the O would change the volume by +9.2 Å³, has next to no moment, and has 8 Mn at 1.93 to 2.59 Å.", "No site between the atoms was calculated. Each cell was relaxed again after the O had been pushed 0.3 Å off its place, so that no symmetry could hold it. That gained no more than 0.02 eV. A lower form may still have been missed. Zero-point motion and the entropy of vibrations are left out.", "The remaining notes are on the crystal's structure and ground state.", "The magnetic order is undecided, since the lowest states are too close to rank with confidence.", "In its magnetic order, a distortion strains the crystal by up to 0.4% and shifts atoms by up to 0.10 Å, which is averaged out in the structure that is given."]}, "run_times": {"this_property": ["Choice of a supercell, 2 runs: 1 s each on 16 vCPUs (Intel Xeon).", "r²SCAN single point, 4 runs (spin-polarised): from 69 s (29 atoms, 8×8×8 k-mesh) to 12 min (116 atoms, 128 k-points) on 16 vCPUs (AMD EPYC), summing to 16 min.", "r²SCAN single point (116 atoms, 128 k-points, spin-polarised): 16 min on 32 vCPUs (Intel Xeon).", "r²SCAN relaxation in a fixed cell, 6 runs (116 atoms, 3×3×3 k-mesh, spin-polarised): from 4.0 min (6 steps) to 15 min (12 steps) on 16 vCPUs (AMD EPYC), summing to 57 min.", "Together these used 28 vCPU-hours.", "Its runs, timed or not, include those on the perfect crystal, but not any shared ones behind its elements' energies and its competing phases."]}}